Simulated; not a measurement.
{"formula": "Sr6Au3N", "space_group": "P2_1/c", "property": "orbital make-up of the electronic states", "method": {"name": "r²SCAN, with Löwdin's projections of the states", "program": "our DFT code", "known_error": "In our tests on 61 crystals, our DFT code and VASP agreed within 0.05 eV on a centre and 1 point on a share nine times in ten, but another choice of orbitals often changes a share by 10 to 60% of itself, and typically moves a centre by 0.1 eV, or by 0.3 for an early metal's d and 0.7 for a metal's p."}, "notes": ["Our DFT code projects the states on free atoms' orbitals, made orthogonal by Löwdin's method, and our own script averages over energy, so counts and shares are approximate.", "A shell's centre is the mean energy of the middle 80% of its filled states, over all its element's atoms, and its marks are the means around their 10% and 90% points. Its count includes its share of the bonds, so a formally empty shell has one too.", "What a shell has below the lowest energy that is counted, as in the 2s bands of N, O and F, is left out, so its count can be short.", "Energies are from the Fermi level, and states are counted down to −12 eV. A shell may have gaps between its marks, so its centre is a mean and needn't be a level. Weight in a distant band can pull a mark far out, and the centre too.", "Densities of states are of both spins, and are converged to about 5%, except beside narrow peaks and in dips. Those at the Fermi level are averaged over about 0.1 eV, so beside a steep edge they take in its tail.", "The rest of the states lies in shells that aren't named, such as most elements' outer s, or in no orbital, as between the atoms. Most metals' empty p shells aren't projected on, so their neighbours' counts and shares take in part of that weight.", "The empty d shell of Sr is projected on for the shares, and not for the counts.", "The d shell of Sr is wide enough to take in part of the neighbours' states, so its weight at the Fermi level can be too high.", "These states are calculated without spin–orbit coupling, which would split Au 5d."], "values": {"filled_shells": {"Au 5d": {"electrons_per_atom": 9.9, "centre_eV": -4.6, "lower_mark_eV": -4.8, "upper_mark_eV": -4.4}, "N 2p": {"electrons_per_atom": 4.9, "centre_eV": -2.0, "lower_mark_eV": -2.2, "upper_mark_eV": -1.1}}, "states_at_the_fermi_level_per_eV_per_atom": 0.43, "mean_states_per_eV_per_atom_in_ranges_from_the_fermi_level": {"−1.5 to 0 eV": 0.4, "−0.3 to 0 eV": 0.56, "0 to 0.3 eV": 0.46, "0 to 1.5 eV": 0.65}, "shares_at_the_fermi_level_percent": {"Sr 4d": 59, "N 2p": 4, "Au 5d": 1, "the rest": 36}, "states_at_the_fermi_level_per_eV_per_atom_of_its_element": {"Sr 4d": 0.42, "Au 5d": 0.02, "N 2p": 0.17}}, "structure": {"cell": {"a": 7.327, "b": 8.023, "c": 12.793, "beta": 123.48}, "sites": [["Sr", "4e", 0.1477, 0.1667, 0.4424], ["Sr", "4e", 0.2806, 0.7104, 0.4375], ["Sr", "4e", 0.3998, 0.0369, 0.2721], ["Au", "2a", 0, 0, 0], ["Au", "4e", 0.2016, 0.0993, 0.7442], ["N", "2d", 0.5, 0, 0.5]], "relaxed_in": "r²SCAN", "starting_structure": "a calculated one from the Alexandria database"}, "ground_state": {"method": "r²SCAN", "program": "our DFT code", "energy_above_hull_meV_per_atom": 47, "magnetic_order": "none"}, "notes_on_the_results": {"notes": ["Within 1.5 eV of the Fermi level the density of states, per eV and atom and averaged over about 0.1 eV, is highest (0.95) at +0.85 eV. Within 1.5 eV of the Fermi level it is lowest (0.012) at the lower end of that range."]}, "run_times": {"this_property": ["Our DFT code, r²SCAN single point with density of states, 2 runs (20 atoms, 100 k-points, 432-point k-mesh for the density of states): 2.2 to 3.9 min each on 16 vCPUs (Intel Xeon).", "Of these, the runs added for the analysis of the shells (methods run: r²SCAN) used 62 vCPU-minutes.", "Of these, the runs added for the analysis of the Fermi level (methods run: r²SCAN) used 35 vCPU-minutes.", "A calculation may also rest on runs that weren't added for it."]}}